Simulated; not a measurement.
{"formula": "NaPuBr4", "space_group": "C2/m", "property": "band gap", "method": {"name": "HSE06, without phonons or spin–orbit coupling", "program": "dft", "known_error": "We have no test on such magnets, and in our tests on four magnetic dioxides of actinides HSE06 missed the measured gap by 0.3 eV on average."}, "notes": ["Whether the gap is direct is judged in the zone of the magnetic cell, which is twice as large as the crystal's primitive cell and folds its bands.", "Spin–orbit coupling, which is left out, splits a partly filled f shell, and may change this gap markedly.", "The remaining notes are on the crystal's structure and ground state.", "A partly filled 5f shell has several states in r²SCAN, and a calculation can end in one that is up to 0.1 eV per atom above the lowest, with another gap and another ranking of the magnetic orders.", "r²SCAN puts the filled 5f levels of plutonium too high and the empty ones too low, so the real gap may be much wider than r²SCAN's, as it was by 1.5 to 2 eV in our tests of three dioxides.", "r²SCAN+rVV10 can choose the wrong magnetic order, or give one to a crystal that really has none."], "caution": "The crystal's structure or ground state is in some doubt; see the notes after the results.", "values": {"band_gap_eV": 3.41, "gap_type": "indirect, but nearly direct", "least_direct_gap_eV": 3.43, "band_gap_with_spin_orbit_eV": null}, "structure": {"cell": {"a": 12.597, "b": 4.356, "c": 7.326, "beta": 100.9}, "sites": [["Na", "2a", 0, 0, 0], ["Pu", "2d", 0, 0.5, 0.5], ["Br", "4i", 0.1279, 0, 0.3882], ["Br", "4i", 0.3777, 0, 0.1358]], "relaxed_in": "r²SCAN+rVV10", "starting_structure": "a calculated one from the Alexandria database"}, "ground_state": {"method": "r²SCAN+rVV10", "program": "dft", "energy_above_hull_meV_per_atom": 44, "band_gap_eV": 1.07, "band_gap_with_spin_orbit_eV": 0.86, "magnetic_order": "antiferromagnetic"}, "notes_on_the_results": {"notes": ["HSE06 with spin–orbit coupling isn't set up here for magnets. The change that the coupling makes in r²SCAN+rVV10 would leave a gap of 3.21 eV, but what it does to this partly filled shell there needn't hold in HSE06.", "The remaining notes are on the crystal's structure and ground state.", "The ground state's moments on plutonium are the spins alone, without the orbital moments that spin–orbit coupling brings. The real moments on plutonium, and their order, may be quite different, or they may vanish."]}, "run_times": {"this_property": ["HSE06 single point with band energies, 2 runs (12 atoms, 18 k-points, bands at 8 k-points, spin-polarised): 9.2 to 16 min each on 16 vCPUs (Intel Xeon).", "PBEsol+U single point, 2 runs (12 atoms, 8 k-points, spin-polarised): 20 to 51 s each on 4 vCPUs (Intel Xeon).", "PBEsol+U search for the lowest filling of the orbitals (12 atoms, 8 k-points, spin-polarised, light settings): 91 s on 4 vCPUs (Intel Xeon).", "Together these used 7.0 vCPU-hours."]}}